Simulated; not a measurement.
{"formula": "Sc2Se", "space_group": "Pnma", "property": "magnetic ground state among collinear orders", "method": {"name": "r²SCAN", "program": "dft", "known_error": "On metals with no moment on V to Ni or in an f shell in our tests, it told rightly whether a magnet has a net moment or is an antiferromagnet in 4 of 7, gave moments to 7 of 18 that have no magnetic order, and made weak magnets' moments several times too large. Its competing phases and elements may have used any of our builds. Put on one zero, their energies agreed within 0.13 meV per atom in nine of ten, but about one magnetic run in fifty ended in another state."}, "notes": ["The moments are spins alone, and a site's is that within a sphere whose radius is about 0.4 of its atom's shortest bond.", "A label such as Sc1 counts that element's sites, in the structure's order.", "The polarisation is averaged over about 0.1 eV."], "caution": "Some of these results are doubtful; see the notes after them.", "values": {"magnetic_order": "ferromagnetic", "kind_of_order_is_decided_in_this_method": false, "net_moment_μB_per_formula_unit": 0.26, "magnetisation_T": 0.049, "site_moments_μB": {"Sc1": 0.09, "Sc2": 0.05}, "spin_polarisation_at_fermi_level_percent": 13, "list_of_orders": [{"order": "parallel spins", "energy_meV_per_magnetic_atom": 0}, {"order": "no moments", "energy_meV_per_magnetic_atom": 0.5}]}, "structure": {"cell": {"a": 7.28, "b": 3.571, "c": 9.453}, "sites": [["Sc", "4c", 0.0106, 0.25, 0.174], ["Sc", "4c", 0.3365, 0.25, 0.9484], ["Se", "4c", 0.1934, 0.25, 0.6707]], "relaxed_in": "r²SCAN", "starting_structure": "a calculated one from the Alexandria database"}, "ground_state": {"method": "r²SCAN", "program": "dft", "energy_above_hull_meV_per_atom": 89}, "notes_on_the_results": {"notes": ["By their coarse meshes of k-points, the list's energies can be several meV off.", "Another structure of this formula, one built by analogy with a form of Sc₂Te, in space group Pnma too but with its atoms arranged differently, lies 63 meV per atom below the crystal.", "The magnetic order is undecided, since the lowest states are too close to rank with confidence. The values are for one of them. The pairs that Se bridges at over 140° are Sc–Se–Sc at 5.21 Å (142°) and 5.30 Å (146°). DFT often gives a metal weak moments that the real one lacks, so this one's may not be real.", "No state is clearly lower than this one, of those found from eight collinear starts. The list's distances and energies, per Sc, are from rougher runs with fewer k-points, on the structure relaxed from parallel spins. With the two compared states relaxed and with the full k-points, the best other state lies 0.3 meV per Sc higher. One rougher run, whose opposed spins are slight within the atomic spheres, ended 0.1 meV per Sc above parallel spins, and isn't counted among the other states."]}}